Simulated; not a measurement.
{"formula": "La2MgNi3As4", "space_group": "P-4m2", "property": "Bader charges", "method": {"name": "r²SCAN, with Bader's analysis of the density", "program": "our DFT code", "known_error": "In our tests on over 100 crystals, our DFT code's and VASP's mean charges of an element differed by 0.01 e in the median, and by about 0.3 e at most, in perchlorates, where our DFT code's match a calculation with all the electrons."}, "notes": ["Sites are numbered by element in the order of the structure's list, and are given only where an element's atoms differ by 0.05 e or more.", "A Bader charge is not an oxidation state: in a salt it's usually smaller, and in an alloy it also counts how the atoms share the space.", "Our own script averages the atoms' charges, and gives any maximum of the density on a bond between two like atoms of a non-metal or metalloid to those atoms.", "Electrons between the atoms, as in an electride, count as an atom's unless the density has a maximum there."], "structure": {"cell": {"a": 4.28, "c": 9.92}, "sites": [["La", "2g", 0, 0.5, 0.2652], ["Mg", "1a", 0, 0, 0], ["Ni", "1b", 0.5, 0.5, 0], ["Ni", "2g", 0, 0.5, 0.6059], ["As", "1c", 0.5, 0.5, 0.5], ["As", "1d", 0, 0, 0.5], ["As", "2g", 0, 0.5, 0.8529]], "relaxed_in": "r²SCAN", "starting_structure": "a calculated one from the Alexandria database"}, "values": {"mean_charges_e": {"La": 1.56, "Mg": 1.6, "Ni": -0.2, "As": -1.03}, "charges_of_unlike_sites_e": {"Ni1": -0.29, "Ni2": -0.15, "As1": -0.55, "As2": -0.54, "As3": -1.52}, "mean_basin_volumes_Å3": {"La": 21.3, "Mg": 5.8, "Ni": 14.2, "As": 22.7}}, "ground_state": {"method": "r²SCAN", "program": "our DFT code", "energy_above_hull_meV_per_atom": 73, "magnetic_order": "none"}, "run_times": {"this_property": ["Our DFT code, r²SCAN single point with Bader charges (10 atoms, 486 k-points): 56 s on 4 vCPUs (AMD EPYC)."]}}